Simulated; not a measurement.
{"formula": "ScRh6As4", "space_group": "P-6m2", "property": "relaxed structure and formation energy", "method": {"name": "r²SCAN", "program": "dft", "known_error": "On compounds other than oxides and halides in our tests, it missed measured formation enthalpies by 0.06 eV per atom and volumes by 1.6% on average. Its competing phases and elements may have used any of our builds. Put on one zero, their energies agreed within 0.13 meV per atom in nine of ten, but about one magnetic run in fifty ended in another state."}, "notes": ["A learned potential took the relaxation's first steps, and DFT finished it. No distortion of lower symmetry was looked for, except any that an order of spins or orbitals brings, so the crystal may be unstable against one.", "The hull is built from a list of measured and predicted phases of these elements, in the same method. Most of those were relaxed by a learned potential and then loosely by DFT, which in a few left the potential's cell as it was.", "In our tests the cohesive energies of 22 transition metals missed by 0.4 eV per atom on average, and a compound carries its elements' errors in proportion.", "The states at the Fermi level are averaged over about 0.1 eV.", "A label such as Rh1 counts that element's sites, in the structure's order.", "The formation energy is relative to hcp Sc (ferromagnetic in r²SCAN, unlike the real metal; the moments lower that metal by about 40 meV per Sc atom), fcc Rh and black As (not its usual form).", "Our list of phases has no other structure of this formula, so none was compared."], "structure": {"cell": {"a": 7.211, "c": 3.718}, "sites": [["Sc", "1a", 0, 0, 0], ["Rh", "3j", 0.5335, 0.4665, 0], ["Rh", "3k", 0.1936, 0.8064, 0.5], ["As", "1c", "1/3", "2/3", 0], ["As", "3k", 0.8129, 0.1871, 0.5]], "relaxed_in": "r²SCAN", "before_relaxation": {"source": "a calculated one, made by putting other elements into a structure from the Materials Project or the Crystallography Open Database and relaxing it with the learned potential PET-OMat", "space_group": "P-6m2", "cell": {"a": 7.262, "c": 3.744}, "sites": [["Sc", "1a", 0, 0, 0], ["Rh", "3j", 0.5339, 0.4661, 0], ["Rh", "3k", 0.1938, 0.8062, 0.5], ["As", "1c", "1/3", "2/3", 0], ["As", "3k", 0.8122, 0.1878, 0.5]]}}, "values": {"formation_energy_eV_per_atom": -0.697, "energy_above_hull_meV_per_atom": 28, "cohesive_energy_eV_per_atom": 5.07, "band_gap_eV": 0.0, "states_at_fermi_level_per_eV_per_atom": 0.5, "unenhanced_sommerfeld_coefficient_mJ_per_K2_per_mol_of_atoms": 1.17, "density_g_per_cm3": 9.54, "volume_Å3_per_atom": 15.22, "magnetic_order": "none", "dimensions_of_bonding": 3, "is_polar": false, "nearest_neighbours_Å": {"Rh–As": 2.38, "Sc–As": 2.99}, "neighbours": {"Sc": "6 As at 2.99 Å and 6 Rh at 3.05 Å [ScAs₆ trigonal prism]", "Rh1": "5 As (1 at 2.50 and 4 at 2.55 Å) and 6 Rh (2 at 2.88 and 4 at 2.90 Å)", "Rh2": "4 As (2 at 2.38 and 2 at 2.55 Å), 6 Rh (4 at 2.90 and 2 at 3.02 Å) and 2 Sc at 3.05 Å [RhAs₄ tetrahedron, angles 94 to 117°]", "As1": "9 Rh (3 at 2.50 and 6 at 2.55 Å)", "As2": "6 Rh (2 at 2.38 and 4 at 2.55 Å) and 2 Sc at 2.99 Å"}, "shortest_distances_of_other_pairs_Å": {"Sc–Sc": 3.72}, "lowest_mixture_of_other_formulas": [{"formula": "Rh2As", "space_group": "Fm-3m", "share_of_atoms": 0.545, "formation_energy_eV_per_atom": -0.525, "structure_is_from": "the Materials Project"}, {"formula": "Sc4Rh7As6", "space_group": "Im-3m", "share_of_atoms": 0.386, "formation_energy_eV_per_atom": -1.035, "structure_is_from": "Alexandria"}, {"formula": "RhAs2", "space_group": "P2_1/c", "share_of_atoms": 0.068, "formation_energy_eV_per_atom": -0.568, "structure_is_from": "the Materials Project"}], "energy_above_that_mixture_meV_per_atom": 28}, "notes_on_the_results": {"notes": ["Through its 6 As, Sc shares faces with 2 Sc, edges with 12 Rh, and corners with 12 Rh. Through its 5 As, Rh1 shares edges with 2 Sc and 8 Rh, and corners with 4 Sc and 12 Rh (Rh–As–Rh 120 to 134°). Through its 4 As, Rh2 shares edges with 2 Sc and 6 Rh, and corners with 14 Rh (Rh–As–Rh 94 to 140°).", "No lower state came from starting with parallel spins."]}, "run_times": {"relaxation_and_ground_state": ["r²SCAN single point, 5 runs (11 atoms): from 13 s (250 k-points, light settings) to 25 s (637 k-points) on 4 vCPUs (AMD EPYC), summing to 1.7 min.", "r²SCAN relaxation (11 atoms, 270 k-points, 5 steps): 25 s on 4 vCPUs (AMD EPYC).", "r²SCAN single point with band energies (11 atoms, 396 k-points, bands at 132 k-points): 15 s on 16 vCPUs (AMD EPYC).", "Together these used 12 vCPU-minutes."]}}